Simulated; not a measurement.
{"film": "amorphous InGaZnO₄", "defect": "one added H", "method": "Plane-wave PAW DFT in VASP 6.6.1, with the potentials In_d, Ga_d_GW, Zn, O and H, at 450 eV, in a periodic amorphous cell of about 72 metal atoms, made self-consistent at the one k-point (¼, ¼, ¼). Each run begins with a rough one in PBEsol, which in a charged cell gives a BRMIX warning, as it starts from neutral atoms. Every run is a single point at a structure that r²SCAN relaxed in our DFT code, in a cell that a learned potential had quenched. A defect's structure is a minimum from a search about one site. It needn't be the lowest there, nor its charge the stable one. The cell has one defect for about 100 O, and a uniform background cancels any charge. Its O are matched to the perfect film's by the least movement, which also names any vacant site, and a distance from the defect is from the nearest of that site and its H. r²SCAN and LAK are meta-GGAs, and HSE06 is a screened hybrid. A quadrupole coupling, as NMR sees it, is C_Q = eQV_zz/h, where V_zz is the largest principal value in size of the electric field gradient at the nucleus, with the atoms at rest and no spin. η is that tensor's asymmetry, from 0 to 1, and near 1 the sign of C_Q means little. Q is 2.85783 for ²H, −25.58 for ¹⁷O, 772 for ¹¹⁵In, 107 for ⁷¹Ga and 122 for ⁶⁷Zn, in mb (Pyykkö, Mol. Phys. 116, 1328, 2018), the last good to 8%. The cores are frozen, so their polarisation is left out. The atoms described are any H, any hydroxyl's O, the nearest metal to any H on metal and, where electrons are trapped, the nearby metal or pair of metals whose spheres gain most s electrons in r²SCAN. Beside an H, those must also match the metals that hold the electrons in our DFT code. If that leaves no O or no metal, the most changed one is added, which is that within 4 Å whose 1s level the defect moves most, up or down. In, Ga and Zn count as bonded to O within 2.65, 2.35 and 2.5 Å, and to H within 2.45, 2.2 and 2.25, and H to O within 1.3.", "film's_making": "The film is modelled by 8 cubic, periodic and stoichiometric cells of 168 atoms, with no surface and no hydrogen of their own. A learned potential cooled each from a melt, at 10 K/ps from 1,900 to 700 K, at no pressure. r²SCAN relaxed the cells to zero pressure, though a cube keeps a shear stress of about 1 GPa, and aged them: it put a vacancy (neutral, and +2) or a proton at each O, or a hydride beside each metal atom, relaxed, undid that and relaxed again, and kept any form that was over 0.04 eV lower with no O–O or metal–metal bond. A wider search can still find lower ones. A sputtered or ALD film isn't made so, and its structure may differ.", "known_errors": "Against PySCF's r²SCAN with all electrons in 11 small molecules, the gradients at In, Ga and Zn were on average 10 to 12% too small with the usual potentials, and 2 to 4% with semicore ones, which free the next s and p shells. With either they were about 4% too small at O, and 3% too large at H. In four cells of amorphous InGaZnO₄, semicore potentials raised In's by 10%, Ga's by 9% and Zn's by 4%. No value here is corrected for that. In five defects' cells with the usual potentials, a cutoff of 600 eV or four k-points moved an element's in r²SCAN by under 1% on average. No larger cell was tried, and no second code has repeated a film.", "lab_check": "Against seven measured couplings of Zn, Ga and O in crystalline oxides and hydroxides, r²SCAN's median miss was 20%, which misses our bar of 15%, LAK's 20% and HSE06's 18%. r²SCAN's were 20 to 26% too small at three Ga, 43% at the one Zn, and up to 17% too large at three O. With semicore potentials, which we tried afterwards, its median miss was 18%. We found none at In or H, or in a film.", "series": "Quadrupole couplings: added H atoms in amorphous InGaZnO₄", "cell": {"name": "cell 7, site 114", "atoms_with_no_defect": "In24 Ga24 Zn24 O96", "side_Å": 12.85, "film's_density_g/cm³": 5.84}, "charge": "−1", "hydrogen_is": "H on metal", "atoms_within_4_Å_of_the_defect_or_described_below,_by_their_numbers_in_this_cell,_xyz_in_Å": "H 168: 0.00 0.00 0.00; Ga 38: -0.17 1.21 -1.02; Zn 61: 1.32 -0.56 1.13; O 142: 0.25 0.44 2.38; O 119: 0.57 0.03 -2.36; O 136: -2.31 -0.67 0.83; O 104: 1.13 -2.30 -0.09; O 114: 0.26 2.68 0.23; O 99: -1.98 1.76 -0.95; Ga 32: -1.40 -0.41 2.45; O 160: 2.88 0.06 0.06; In 4: 2.19 -1.20 -1.61; Ga 26: -3.17 0.70 -0.03; Zn 57: -0.82 -1.17 -3.08; O 121: -1.70 -2.41 -1.74; In 0: 0.62 2.54 2.36; O 113: 0.26 2.61 -2.39; O 96: 2.34 -1.95 2.26; Ga 31: -1.53 3.55 -0.34; In 5: 0.00 -3.64 -1.34; O 159: -0.90 -2.00 3.25; In 7: -3.16 -2.33 -0.22", "about_this_form": ["This form came from a search for H on metal, which usually isn't the lowest at this charge: in r²SCAN a hydroxyl beside a metal–metal bond is often lower."], "nuclei": [{"nucleus": "²H of atom 168", "is": "an H on metal", "neighbours_(and_how_many_O_each_metal_has)": "Ga at 1.59 Å (4 O), Zn at 1.83 Å (4 O); nearest O at 2.43 and 2.43 Å", "C_Q_MHz": {"r²SCAN": 0.081, "LAK": 0.084, "HSE06": 0.083}, "η": {"r²SCAN": 0.11, "LAK": 0.11, "HSE06": 0.13}}, {"nucleus": "¹⁷O of atom 119", "is": "the most changed O within 4 Å", "neighbours_(and_how_many_O_each_metal_has)": "Ga at 1.94 Å (4 O), Zn at 1.98 Å (5 O), In at 2.16 Å (6 O), In at 2.17 Å (6 O)", "from_the_defect_Å": 2.43, "in_the_perfect_film": "Ga at 1.80 Å (4 O), Zn at 2.03 Å (5 O), In at 2.20 Å (6 O), In at 2.37 Å (6 O)", "moved_from_there_Å": 0.33, "in_the_perfect_film_in_r²SCAN": {"C_Q_MHz": -3.53, "η": 0.93}, "C_Q_MHz": {"r²SCAN": 2.42, "LAK": 2.34, "HSE06": 2.45}, "η": {"r²SCAN": 0.68, "LAK": 0.66, "HSE06": 0.67}}, {"nucleus": "⁷¹Ga of atom 38", "is": "the nearest metal to an H on metal", "neighbours": "O at 1.89, 1.94, 1.97 and 2.00 Å; H at 1.59 Å; nearest metal Ga at 2.79 Å", "from_the_defect_Å": 1.59, "in_the_perfect_film": "O at 1.80, 1.84, 1.88 and 1.89 Å; nearest metal Ga at 2.71 Å", "moved_from_there_Å": 0.26, "in_the_perfect_film_in_r²SCAN": {"C_Q_MHz": -26.2, "η": 0.57}, "C_Q_MHz": {"r²SCAN": 24.0, "LAK": 24.1, "HSE06": 24.6}, "η": {"r²SCAN": 0.66, "LAK": 0.67, "HSE06": 0.67}}], "other_atoms_within_4_Å": {"columns": "the atom (and its neighbours), its distance from the defect in Å, C_Q in MHz in the perfect film in r²SCAN, the same here in r²SCAN, LAK and HSE06, and η here in r²SCAN", "rows": ["Zn 61 (4 O and 1 H, was 4 O) 1.83 23.4 -19.3 19.5 -20.1 0.99", "O 142 (InGaZn) 2.43 5.18 5.38 5.03 5.54 0.38", "O 136 (InGa2) 2.55 4.76 5.53 5.17 5.77 0.41", "O 104 (In3Zn) 2.57 -1.94 -2.10 -1.98 -2.25 0.77", "O 114 (InGa2Zn) 2.70 -3.16 -2.56 -2.41 -2.75 0.56", "O 99 (Ga3) 2.81 4.83 4.33 4.04 4.50 0.54", "Ga 32 (4 O) 2.85 -12.5 -14.0 -14.0 -14.7 0.54", "O 160 (InGaZn) 2.88 -4.27 -3.77 -3.56 -3.93 0.93", "In 4 (6 O) 2.97 191 106 103 111 0.10", "Ga 26 (4 O) 3.25 15.4 14.7 14.6 15.2 0.71", "Zn 57 (5 O) 3.40 13.4 15.4 15.8 15.9 1.00", "O 121 (In2Zn2) 3.43 3.49 -3.45 -3.24 -3.61 0.89", "In 0 (5 O) 3.52 170 131 129 137 0.37", "O 113 (In2GaZn) 3.55 -3.46 -4.22 -4.01 -4.36 0.45", "O 96 (In3Zn) 3.79 -2.98 -3.39 -3.22 -3.56 0.56", "Ga 31 (5 O) 3.88 13.4 10.1 10.2 10.3 0.99", "In 5 (5 O) 3.88 272 267 264 283 0.68", "O 159 (InGaZn) 3.92 5.85 5.64 5.16 5.92 0.70", "In 7 (5 O, was 6 O) 3.93 -226 -192 -191 -202 0.77"]}, "run_times": ["r²SCAN ground state, with core levels and field gradients, in VASP, 2 runs (168 to 169 atoms): 541 to 615 s each on 16 vCPUs (AMD EPYC, Intel Xeon).", "LAK ground state, with core levels and field gradients, in VASP (169 atoms): 882 s on 16 vCPUs (Intel Xeon).", "HSE06 ground state, with core levels and field gradients, in VASP (169 atoms): 1,789 s on 16 vCPUs (Intel Xeon)."]}